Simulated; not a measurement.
{"series": "XPS lines: CH₃ on the dangling bonds in a stack of HfO₂/SiO₂ on Si₀.₇₅Ge₀.₂₅(001)", "what_changes": "the site. The atom with the hole differs too, as each member says", "about": "These values are gathered from the members' own records, and the series may have further members that aren't given here. A pair of members is compared in the methods that have both. The methods disagree on it if two put it in opposite orders, each by more than any stated margin, and it's otherwise too close to tell if one is within that margin. Signs are counted likewise. A percentage is null where the mean size is within the margin. Agreement between methods doesn't show that they're right.", "quantities": [{"quantity": "the added atom's C 1s binding energy from the valence edge of Si₀.₇₅Ge₀.₂₅, in eV, with the defect in charge 0", "methods_and_checks": ["XPS binding energies by ΔSCF in VASP 6.6.1, with plane waves to 420 eV and PAW potentials, in the screened hybrid HSE06, the meta-GGA r²SCAN and the GGA PBEsol, each self-consistent. A binding energy is the total energy with one core electron taken from one atom, less the ground state's, with the atoms held. The valence electrons relax about the hole. The hole is spherical and has no spin, and the other core electrons are frozen, so there are no multiplets, spin–orbit splittings, satellites or widths. The structures were relaxed beforehand in our DFT code's HSE06. The runs have the one k-point (¼, ¼, ¼). The electron leaves the cell, and the hole's periodic images are removed by this study's own solution of Komsa and Pasquarello's model, with the layers' calculated optical permittivities. That leaves a lone hole at its nearest interface, with the thick layer on each side going on for ever, and with any layer of under 8.5 Å between them as it is. No layer has free carriers. The defect has the lowest form that a search found near its site, from starts that were built by rule or proposed by learned potentials. It's named as it was built, and its bonds show what it became. Only a few of the added and near atoms have a hole. Most near ones were picked for a bond to an added atom or for the largest change of their potential in our DFT code, so they aren't typical. Each charge has the spin that a search for lower electronic states found in our DFT code, and keeps it with the hole. Of the charges that stayed at the defect, those given are up to three that HSE06 has lowest as the Fermi level crosses the gap of Si₀.₇₅Ge₀.₂₅, with the one at its top, and the neutral one of a bare O vacancy. None under −4 was tried, and those over +4 only for some impurities and added protons. The defect's own images are removed by that model too, with static permittivities, and its cell is lined up with the clean stack at the far atoms. Each binding energy is calculated as a difference from the same line in a gas, and put on an absolute scale by the measured C 1s at 290.91 eV in CH₄ (as given in Huang, J. Chem. Theory Comput., 20, 7990, 2024). A shift uses no measured value. The valence edge of Si₀.₇₅Ge₀.₂₅ is its bulk's, at the layer's middle in the clean stack, in each functional's own bands, and a crystal's includes spin–orbit coupling. Its distance from this cell's last filled level is our DFT code's, with r²SCAN's for PBEsol. A measurement from the Fermi level is higher by that level's height over the edge. Against measurements, this study's HSE06 values (r²SCAN's at metals) were off on average by 0.32 eV (28.4%) in 55 shifts of atoms at interfaces or defects (with the right sign in 50 of the 51 of 0.3 eV or more), 0.33 eV (12.1%) in 16 shifts between layers (with the right sign in 16 of the 16 of 0.3 eV or more) and 0.42 eV (42% of a typical shift of 1 eV) in 38 lines counted from another element's or from a metal's Fermi level. Our marks are 25% with nine right signs in ten for each of the first two groups, and 0.5 eV for the third. By those, the first misses. Without GeO₂'s values, whose miss led us to change Ge's PAW file, the first group was 0.29 eV (26.6%) off, and the first misses. 49 more measured values have no calculated one. A measured peak's assignment to a bonding is itself often inferred, and some were measured on another shell, as Ga's and Ge's 3d. As a test of the frozen core, HSE06's shifts between gas molecules were set against all-electron ΔSCF in PySCF: C 1s was, on average over 6 shifts, 0.09 eV (2%) off, mostly too large. Each value is one atom's, in one small model, and atoms of one bonding differ by a few tenths of an eV in a glass. The core is frozen but for the hole."], "members": [{"member": "a dangling bond on Si, backed by one Ge, one O and one Si, with CH₃ (built at H102), 0.2 Å into the amorphous SiO₂ from interface 1: C290, added, with bonds to three H and one Si", "HSE06": 283.29, "r²SCAN": 283.52, "PBEsol": 283.66}, {"member": "a dangling bond on Si, backed by two Ge and one O, with CH₃ (built at H114), 1.1 Å into the amorphous SiO₂ from interface 4: C290, added, with bonds to three H and one Si", "HSE06": 283.73, "r²SCAN": 283.96, "PBEsol": 284.09}], "agreement": {"margin": 0.1, "all methods": {"on_each_member's_sign": {"agree": 2, "disagree": 0}, "on_each_pair's_order": {"agree": 1, "disagree": 0}}, "r²SCAN against HSE06": {"on_each_member's_sign": {"agree": 2, "disagree": 0}, "on_each_pair's_order": {"agree": 1, "disagree": 0}, "mean_difference": 0.23, "mean_absolute_difference_as_percent_of_the_mean_size": 0.1, "mean_absolute_difference_in_changes_between_members_as_percent_of_their_mean_size": 0.0}, "PBEsol against HSE06": {"on_each_member's_sign": {"agree": 2, "disagree": 0}, "on_each_pair's_order": {"agree": 1, "disagree": 0}, "mean_difference": 0.365, "mean_absolute_difference_as_percent_of_the_mean_size": 0.1, "mean_absolute_difference_in_changes_between_members_as_percent_of_their_mean_size": 2.3}}}, {"quantity": "the change that the defect makes in an atom's O 1s binding energy, in eV, with the defect in charge 0", "methods_and_checks": ["XPS binding energies by ΔSCF in VASP 6.6.1, with plane waves to 420 eV and PAW potentials, in the screened hybrid HSE06, the meta-GGA r²SCAN and the GGA PBEsol, each self-consistent. A binding energy is the total energy with one core electron taken from one atom, less the ground state's, with the atoms held. The valence electrons relax about the hole. The hole is spherical and has no spin, and the other core electrons are frozen, so there are no multiplets, spin–orbit splittings, satellites or widths. The structures were relaxed beforehand in our DFT code's HSE06. The runs have the one k-point (¼, ¼, ¼). The electron leaves the cell, and the hole's periodic images are removed by this study's own solution of Komsa and Pasquarello's model, with the layers' calculated optical permittivities. That leaves a lone hole at its nearest interface, with the thick layer on each side going on for ever, and with any layer of under 8.5 Å between them as it is. No layer has free carriers. The defect has the lowest form that a search found near its site, from starts that were built by rule or proposed by learned potentials. It's named as it was built, and its bonds show what it became. Only a few of the added and near atoms have a hole. Most near ones were picked for a bond to an added atom or for the largest change of their potential in our DFT code, so they aren't typical. Each charge has the spin that a search for lower electronic states found in our DFT code, and keeps it with the hole. Of the charges that stayed at the defect, those given are up to three that HSE06 has lowest as the Fermi level crosses the gap of Si₀.₇₅Ge₀.₂₅, with the one at its top, and the neutral one of a bare O vacancy. None under −4 was tried, and those over +4 only for some impurities and added protons. The defect's own images are removed by that model too, with static permittivities, and its cell is lined up with the clean stack at the far atoms. Each binding energy is calculated as a difference from the same line in a gas, and put on an absolute scale by the measured O 1s at 539.9 eV in H₂O (as given in Huang, J. Chem. Theory Comput., 20, 7990, 2024). A shift uses no measured value. The valence edge of Si₀.₇₅Ge₀.₂₅ is its bulk's, at the layer's middle in the clean stack, in each functional's own bands, and a crystal's includes spin–orbit coupling. Its distance from this cell's last filled level is our DFT code's, with r²SCAN's for PBEsol. A measurement from the Fermi level is higher by that level's height over the edge. Against measurements, this study's HSE06 values (r²SCAN's at metals) were off on average by 0.32 eV (28.4%) in 55 shifts of atoms at interfaces or defects (with the right sign in 50 of the 51 of 0.3 eV or more), 0.33 eV (12.1%) in 16 shifts between layers (with the right sign in 16 of the 16 of 0.3 eV or more) and 0.42 eV (42% of a typical shift of 1 eV) in 38 lines counted from another element's or from a metal's Fermi level. Our marks are 25% with nine right signs in ten for each of the first two groups, and 0.5 eV for the third. By those, the first misses. Without GeO₂'s values, whose miss led us to change Ge's PAW file, the first group was 0.29 eV (26.6%) off, and the first misses. 49 more measured values have no calculated one. A measured peak's assignment to a bonding is itself often inferred, and some were measured on another shell, as Ga's and Ge's 3d. Of the shifts in the first two groups, O's 12 were 0.50 eV (32.1%) off. As a test of the frozen core, HSE06's shifts between gas molecules were set against all-electron ΔSCF in PySCF: O 1s was, on average over 15 shifts, 0.02 eV (1%) off. Each value is one atom's, in one small model, and atoms of one bonding differ by a few tenths of an eV in a glass. The core is frozen but for the hole."], "members": [{"member": "a dangling bond on Si, backed by one Ge, one O and one Si, with CH₃ (built at H102), 0.2 Å into the amorphous SiO₂ from interface 1: O205, 3.4 Å from the defect's centre, with bonds to two Si", "HSE06": 0.0, "r²SCAN": 0.0, "PBEsol": 0.01}, {"member": "a dangling bond on Si, backed by two Ge and one O, with CH₃ (built at H114), 1.1 Å into the amorphous SiO₂ from interface 4: O110, 2.7 Å from the defect's centre, with bonds to two Si", "HSE06": -0.11, "r²SCAN": -0.11, "PBEsol": -0.1}], "agreement": {"margin": 0.1, "all methods": {"on_each_member's_sign": {"agree": 0, "disagree": 0, "too_close_to_tell": 2}, "on_each_pair's_order": {"agree": 1, "disagree": 0}}, "r²SCAN against HSE06": {"on_each_member's_sign": {"agree": 1, "disagree": 0, "too_close_to_tell": 1}, "on_each_pair's_order": {"agree": 1, "disagree": 0}, "mean_difference": 0.0, "mean_absolute_difference_as_percent_of_the_mean_size": null, "mean_absolute_difference_in_changes_between_members_as_percent_of_their_mean_size": 0.0}, "PBEsol against HSE06": {"on_each_member's_sign": {"agree": 0, "disagree": 0, "too_close_to_tell": 2}, "on_each_pair's_order": {"agree": 1, "disagree": 0}, "mean_difference": 0.01, "mean_absolute_difference_as_percent_of_the_mean_size": null, "mean_absolute_difference_in_changes_between_members_as_percent_of_their_mean_size": 0.0}}}, {"quantity": "the change that the defect makes in an atom's Si 2p binding energy, in eV, with the defect in charge 0", "methods_and_checks": ["XPS binding energies by ΔSCF in VASP 6.6.1, with plane waves to 420 eV and PAW potentials, in the screened hybrid HSE06, the meta-GGA r²SCAN and the GGA PBEsol, each self-consistent. A binding energy is the total energy with one core electron taken from one atom, less the ground state's, with the atoms held. The valence electrons relax about the hole. The hole is spherical and has no spin, and the other core electrons are frozen, so there are no multiplets, spin–orbit splittings, satellites or widths. The structures were relaxed beforehand in our DFT code's HSE06. The runs have the one k-point (¼, ¼, ¼). The electron leaves the cell, and the hole's periodic images are removed by this study's own solution of Komsa and Pasquarello's model, with the layers' calculated optical permittivities. That leaves a lone hole at its nearest interface, with the thick layer on each side going on for ever, and with any layer of under 8.5 Å between them as it is. No layer has free carriers. The defect has the lowest form that a search found near its site, from starts that were built by rule or proposed by learned potentials. It's named as it was built, and its bonds show what it became. Only a few of the added and near atoms have a hole. Most near ones were picked for a bond to an added atom or for the largest change of their potential in our DFT code, so they aren't typical. Each charge has the spin that a search for lower electronic states found in our DFT code, and keeps it with the hole. Of the charges that stayed at the defect, those given are up to three that HSE06 has lowest as the Fermi level crosses the gap of Si₀.₇₅Ge₀.₂₅, with the one at its top, and the neutral one of a bare O vacancy. None under −4 was tried, and those over +4 only for some impurities and added protons. The defect's own images are removed by that model too, with static permittivities, and its cell is lined up with the clean stack at the far atoms. Each binding energy is calculated as a difference from the same line in a gas, and put on an absolute scale by the measured Si 2p at 107.3 eV in SiH₄ (as given in Ozaki, arXiv:1607.05544, 2016). A shift uses no measured value. The valence edge of Si₀.₇₅Ge₀.₂₅ is its bulk's, at the layer's middle in the clean stack, in each functional's own bands, and a crystal's includes spin–orbit coupling. Its distance from this cell's last filled level is our DFT code's, with r²SCAN's for PBEsol. A measurement from the Fermi level is higher by that level's height over the edge. Against measurements, this study's HSE06 values (r²SCAN's at metals) were off on average by 0.32 eV (28.4%) in 55 shifts of atoms at interfaces or defects (with the right sign in 50 of the 51 of 0.3 eV or more), 0.33 eV (12.1%) in 16 shifts between layers (with the right sign in 16 of the 16 of 0.3 eV or more) and 0.42 eV (42% of a typical shift of 1 eV) in 38 lines counted from another element's or from a metal's Fermi level. Our marks are 25% with nine right signs in ten for each of the first two groups, and 0.5 eV for the third. By those, the first misses. Without GeO₂'s values, whose miss led us to change Ge's PAW file, the first group was 0.29 eV (26.6%) off, and the first misses. 49 more measured values have no calculated one. A measured peak's assignment to a bonding is itself often inferred, and some were measured on another shell, as Ga's and Ge's 3d. Of the shifts in the first two groups, Si's 36 were 0.20 eV (10.8%) off. As a test of the frozen core, HSE06's shifts between gas molecules were set against all-electron ΔSCF in PySCF: Si 2p was, on average over 5 shifts, 0.26 eV (12%) too large. Each value is one atom's, in one small model, and atoms of one bonding differ by a few tenths of an eV in a glass. The core is frozen but for the hole."], "members": [{"member": "a dangling bond on Si, backed by one Ge, one O and one Si, with CH₃ (built at H102), 0.2 Å into the amorphous SiO₂ from interface 1: Si91, bonded to the added C, with bonds to one C, one Ge, one O and one Si", "HSE06": -0.06, "r²SCAN": -0.06, "PBEsol": -0.04}, {"member": "a dangling bond on Si, backed by two Ge and one O, with CH₃ (built at H114), 1.1 Å into the amorphous SiO₂ from interface 4: Si4, bonded to the added C, with bonds to two Ge, one C and one O", "HSE06": -0.09, "r²SCAN": -0.09, "PBEsol": -0.07}], "agreement": {"margin": 0.1, "all methods": {"on_each_member's_sign": {"agree": 0, "disagree": 0, "too_close_to_tell": 2}, "on_each_pair's_order": {"agree": 0, "disagree": 0, "too_close_to_tell": 1}}, "r²SCAN against HSE06": {"on_each_member's_sign": {"agree": 0, "disagree": 0, "too_close_to_tell": 2}, "on_each_pair's_order": {"agree": 0, "disagree": 0, "too_close_to_tell": 1}, "mean_difference": 0.0, "mean_absolute_difference_as_percent_of_the_mean_size": null, "mean_absolute_difference_in_changes_between_members_as_percent_of_their_mean_size": null}, "PBEsol against HSE06": {"on_each_member's_sign": {"agree": 0, "disagree": 0, "too_close_to_tell": 2}, "on_each_pair's_order": {"agree": 0, "disagree": 0, "too_close_to_tell": 1}, "mean_difference": 0.02, "mean_absolute_difference_as_percent_of_the_mean_size": null, "mean_absolute_difference_in_changes_between_members_as_percent_of_their_mean_size": null}}}]}